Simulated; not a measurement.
{"formula": "HoPO4", "space_group": "I4_1/amd", "property": "relaxed structure and ground state", "method": {"name": "revPBE", "program": "our DFT code", "in_general": "The crystal is relaxed with density functional theory in our DFT code, a plane-wave PAW code, using revPBE, a GGA functional, with spin. DFT starts from a learned potential's guess (PET-MAD or PET-OMat) where that lies near the starting structure, and from the starting structure too where the guess goes far. A few collinear magnetic orders are tried wherever a moment survives, and the relaxation keeps the starting symmetry unless such an order lowers it. All this is at 0 K, for perfectly ordered crystals, without zero-point energy, spin–orbit coupling, a Hubbard U or long-range dispersion forces.", "caveats": ["Holding 4f in the core can leave false steps in formation energy against La and Lu, which keep it in the valence. We haven't measured them in revPBE. A frozen 4f shell overstates the lanthanides' contraction. In our r²SCAN tests against measured cells, insulators' volumes were typically 2% too large with Pr or Nd and 1 to 2% too small with Dy to Tm, against 0.5% too large with Y, La or Lu.", "Our PAW files hold the 4f electrons of Ho in the core, as those of a trivalent ion, so its 4f moments and levels are left out unless a method treats that shell by name."]}, "notes": ["Ho is calculated as trivalent, with its 4f electrons held in the core, so their moment and levels are left out. Its PAW file is pslibrary's, regenerated by Quantum ESPRESSO 7.5's atomic code with an added f projector that was set by agreement with VASP.", "Holding 4f in the core can leave false steps in formation energy against La and Lu, which keep it in the valence. We haven't measured them in revPBE. A frozen 4f shell overstates the lanthanides' contraction. In our r²SCAN tests against measured cells, insulators' volumes were typically 2% too large with Pr or Nd and 1 to 2% too small with Dy to Tm, against 0.5% too large with Y, La or Lu."], "values": {"volume_Å3_per_atom": 12.41, "density_g_per_cm3": 5.8, "formation_energy_eV_per_atom": -2.858, "band_gap_eV": 5.87, "least_direct_gap_eV": 5.87, "magnetic_order_without_4f_moments": "none"}, "structure": {"origin_choice": 2, "cell": {"a": 7.012, "c": 6.056}, "sites": [["Ho", "4a", 0, 0.75, 0.125], ["P", "4b", 0, 0.25, 0.375], ["O", "16h", 0, 0.0763, 0.2135]], "relaxed_in": "revPBE", "starting_structure": "a measured one from the Crystallography Open Database", "before_relaxation": {"space_group": "I4_1/amd", "origin_choice": 2, "cell": {"a": 6.877, "c": 6.018}, "sites": [["Ho", "4a", 0, 0.75, 0.125], ["P", "4b", 0, 0.25, 0.375], ["O", "16h", 0, 0.0757, 0.2165]]}}, "measured": ["Measured at an unlisted temperature: a = 6.877 Å and c = 6.018 Å (Ni et al., American Mineralogist 80, 21, 1995; COD 9001657). The relaxed volume is 4.6% larger. In the measured cell, the relaxed fractional coordinates put every atom within 0.02 Å of its measured place."], "notes_on_the_results": {"notes": ["Relaxed HoPO₄: space group I4_1/amd, 12 atoms in the primitive cell, 12.41 Å³ per atom, 5.80 g/cm³", "Neighbours: Ho has 8 O (4 at 2.35 and 4 at 2.38 Å) [distorted HoO₈ triangular dodecahedron]. P has 4 O at 1.56 Å. O has 1 P at 1.56 Å and 2 Ho at 2.35 and 2.38 Å. The shortest Ho–Ho distance is 3.82 Å.", "Formation energy: −2.858 eV per atom, from hcp Ho (space group P6_3/mmc), black P (space group Cmce; measured enthalpies start from red P or else from white P, which lies higher) and O₂ molecules.", "Magnetism: no moments survive from a start with parallel spins. Ho's 4f moment is left out, since its 4f electrons are held in the core.", "Band gap (revPBE): 5.87 eV, direct, at Γ."]}, "run_times": {"this_calculation": ["Our DFT code, revPBE single point, 2 runs (12 atoms): 7 s (256 k-points) and 14 s (4×4×4 k-mesh, spin-polarised) on 4 vCPUs (Intel Xeon).", "Our DFT code, revPBE relaxation (12 atoms, 4×4×4 k-mesh, 7 steps): 33 s on 4 vCPUs (Intel Xeon).", "Our DFT code, revPBE single point with band energies, 3 runs (12 atoms, 4×4×4 k-mesh): from 6 s (bands at 9 k-points) to 8 s (bands at 10 k-points) on 4 vCPUs (Intel Xeon), summing to 22 s.", "Together these used 5.1 vCPU-minutes."]}}